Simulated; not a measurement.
{"series": "S on P in InP", "what_changes": "the dopant's concentration, and with it the shape of its ordered array", "about": "These values are gathered from the members' own records, and the series may have further members that aren't given here. A pair of members is compared in the methods that have both. The methods disagree on it if two put it in opposite orders, each by more than any stated margin, and it's otherwise too close to tell if one is within that margin. Signs are counted likewise. A percentage is null where the mean size is within the margin. Agreement between methods doesn't show that they're right.", "quantities": [{"quantity": "free electrons for each dopant, with holes negative", "methods_and_checks": ["Plane-wave PAW calculations in VASP 6.6.1 (our patched build) of ordered supercells with the undoped lattice, on r²SCAN's structures (with rVV10 in a layered host), with no spin–orbit coupling. Our own script unfolds their bands onto the host's."], "members": [{"member": "1.56% of the P sites (3.1×10²⁰ cm⁻³)", "note": "In r²SCAN, TASK and LAK its effect on the Fermi level is uncertain.", "r²SCAN": 1.0, "TASK": 1.0, "LAK": 1.0}, {"member": "3.12% of the P sites (6.1×10²⁰ cm⁻³)", "note": "In HSE06, r²SCAN, TASK and LAK its effect on the Fermi level is uncertain.", "HSE06": 1.0, "r²SCAN": 1.0, "TASK": 1.0, "LAK": 1.0}, {"member": "3.7% of the P sites (7.3×10²⁰ cm⁻³)", "note": "In HSE06, r²SCAN, TASK and LAK its effect on the Fermi level is uncertain.", "HSE06": 1.0, "r²SCAN": 1.0, "TASK": 1.0, "LAK": 1.0}, {"member": "6.25% of the P sites (1.2×10²¹ cm⁻³)", "HSE06": 1.0, "r²SCAN": 1.0, "TASK": 1.0, "LAK": 1.0}], "agreement": {"margin": 0.15, "all methods": {"on_each_member's_sign": {"agree": 4, "disagree": 0}, "on_each_pair's_order": {"agree": 0, "disagree": 0, "too_close_to_tell": 6}}, "TASK against r²SCAN": {"on_each_member's_sign": {"agree": 4, "disagree": 0}, "on_each_pair's_order": {"agree": 0, "disagree": 0, "too_close_to_tell": 6}, "mean_difference": 0.0, "mean_absolute_difference_as_percent_of_the_mean_size": 0.0, "mean_absolute_difference_in_changes_between_members_as_percent_of_their_mean_size": null}, "LAK against r²SCAN": {"on_each_member's_sign": {"agree": 4, "disagree": 0}, "on_each_pair's_order": {"agree": 0, "disagree": 0, "too_close_to_tell": 6}, "mean_difference": 0.0, "mean_absolute_difference_as_percent_of_the_mean_size": 0.0, "mean_absolute_difference_in_changes_between_members_as_percent_of_their_mean_size": null}, "HSE06 against r²SCAN": {"on_each_member's_sign": {"agree": 3, "disagree": 0}, "on_each_pair's_order": {"agree": 0, "disagree": 0, "too_close_to_tell": 3}, "mean_difference": 0.0, "mean_absolute_difference_as_percent_of_the_mean_size": 0.0, "mean_absolute_difference_in_changes_between_members_as_percent_of_their_mean_size": null}}}, {"quantity": "the change in the gap between the host's band edges, at the undoped lattice, in eV", "methods_and_checks": ["Plane-wave PAW calculations in VASP 6.6.1 (our patched build) of ordered supercells with the undoped lattice, on r²SCAN's structures (with rVV10 in a layered host), with no spin–orbit coupling. Our own script unfolds their bands onto the host's. None of these functionals has the carriers' dynamical screening, which narrows a real doped crystal's gap, and only the hybrid has part of their exchange. The gap's narrowing by carriers missed our check: for Si in β-Ga₂O₃ and Zn in GaAs, HSE06 gave only about 12% of that inferred from measurements, and the meta-GGAs about 5%. For 11 isovalent dopants in tetrahedral hosts and In₂O₃, HSE06's change of gap, with the lattice free, always had the measured sign, and a median error of 0.02 eV, or 18% (15 to 34% in the meta-GGAs). It missed our check on the differences between one host's dopants. The array's shape matters. For 147 dopants in two shapes of cell, scaled to one concentration, r²SCAN's change of gap differed by a median of 0.012 eV (28% of it), and for one in ten by over 0.04 eV, or more than its own size. The edges are the host's own, at Γ and at Γ, and each is the mean of any states that the dopant splits, at one k-point of the cell. Its own states, a split-off one or another valley may lie further into the gap."], "members": [{"member": "1.56% of the P sites (3.1×10²⁰ cm⁻³)", "note": "In r²SCAN, TASK and LAK its effect on the Fermi level is uncertain.", "r²SCAN": -0.037, "TASK": -0.051, "LAK": -0.047}, {"member": "3.12% of the P sites (6.1×10²⁰ cm⁻³)", "note": "In HSE06, r²SCAN, TASK and LAK its effect on the Fermi level is uncertain.", "HSE06": -0.077, "r²SCAN": -0.05, "TASK": -0.07, "LAK": -0.064}, {"member": "3.7% of the P sites (7.3×10²⁰ cm⁻³)", "note": "In HSE06, r²SCAN, TASK and LAK its effect on the Fermi level is uncertain.", "HSE06": -0.123, "r²SCAN": -0.079, "TASK": -0.113, "LAK": -0.099}, {"member": "6.25% of the P sites (1.2×10²¹ cm⁻³)", "HSE06": -0.103, "r²SCAN": -0.072, "TASK": -0.096, "LAK": -0.09}], "agreement": {"margin": 0.01, "all methods": {"on_each_member's_sign": {"agree": 4, "disagree": 0}, "on_each_pair's_order": {"agree": 5, "disagree": 0, "too_close_to_tell": 1}}, "TASK against r²SCAN": {"on_each_member's_sign": {"agree": 4, "disagree": 0}, "on_each_pair's_order": {"agree": 5, "disagree": 0, "too_close_to_tell": 1}, "mean_difference": -0.023, "mean_absolute_difference_as_percent_of_the_mean_size": 38.7, "mean_absolute_difference_in_changes_between_members_as_percent_of_their_mean_size": 43.2}, "LAK against r²SCAN": {"on_each_member's_sign": {"agree": 4, "disagree": 0}, "on_each_pair's_order": {"agree": 5, "disagree": 0, "too_close_to_tell": 1}, "mean_difference": -0.0155, "mean_absolute_difference_as_percent_of_the_mean_size": 26.1, "mean_absolute_difference_in_changes_between_members_as_percent_of_their_mean_size": 23.0}, "HSE06 against r²SCAN": {"on_each_member's_sign": {"agree": 3, "disagree": 0}, "on_each_pair's_order": {"agree": 2, "disagree": 0, "too_close_to_tell": 1}, "mean_difference": -0.034, "mean_absolute_difference_as_percent_of_the_mean_size": 50.7, "mean_absolute_difference_in_changes_between_members_as_percent_of_their_mean_size": 58.6}}}, {"quantity": "the Fermi level's depth into the conduction band, in eV", "methods_and_checks": ["Plane-wave PAW calculations in VASP 6.6.1 (our patched build) of ordered supercells with the undoped lattice, on r²SCAN's structures (with rVV10 in a layered host), with no spin–orbit coupling. Our own script unfolds their bands onto the host's. The rise of the absorption edge, or of the Fermi level over the valence edge, missed our check: for 10 donors in oxides and GaN, HSE06's was always above the measured one, by a median of 0.24 eV, or 82%, and the meta-GGAs' by 0.23 to 0.29 eV. It had the right order in 39 of the 41 pairs of one lab's samples that differ by over 0.05 eV. Between two shapes of cell, for 120 donors and acceptors in r²SCAN, the dopant's effect on the Fermi level differed by a median of 0.006 eV (2% of its depth), and for one in ten by over 0.04 eV (9%). Its effect on the mass differed by under 4% of the mass for nine in ten."], "members": [{"member": "1.56% of the P sites (3.1×10²⁰ cm⁻³)", "note": "In r²SCAN, TASK and LAK its effect on the Fermi level is uncertain.", "r²SCAN": 0.847, "TASK": 0.679, "LAK": 0.764}, {"member": "3.12% of the P sites (6.1×10²⁰ cm⁻³)", "note": "In HSE06, r²SCAN, TASK and LAK its effect on the Fermi level is uncertain.", "HSE06": 1.041, "r²SCAN": 0.963, "TASK": 0.79, "LAK": 0.87}, {"member": "3.7% of the P sites (7.3×10²⁰ cm⁻³)", "note": "In HSE06, r²SCAN, TASK and LAK its effect on the Fermi level is uncertain.", "HSE06": 1.108, "r²SCAN": 1.019, "TASK": 0.843, "LAK": 0.93}, {"member": "6.25% of the P sites (1.2×10²¹ cm⁻³)", "HSE06": 1.098, "r²SCAN": 1.033, "TASK": 0.871, "LAK": 0.9}], "agreement": {"margin": 0.03, "all methods": {"on_each_member's_sign": {"agree": 4, "disagree": 0}, "on_each_pair's_order": {"agree": 4, "disagree": 0, "too_close_to_tell": 2}}, "TASK against r²SCAN": {"on_each_member's_sign": {"agree": 4, "disagree": 0}, "on_each_pair's_order": {"agree": 5, "disagree": 0, "too_close_to_tell": 1}, "mean_difference": -0.17, "mean_absolute_difference_as_percent_of_the_mean_size": 17.6, "mean_absolute_difference_in_changes_between_members_as_percent_of_their_mean_size": 7.7}, "LAK against r²SCAN": {"on_each_member's_sign": {"agree": 4, "disagree": 0}, "on_each_pair's_order": {"agree": 4, "disagree": 0, "too_close_to_tell": 2}, "mean_difference": -0.0995, "mean_absolute_difference_as_percent_of_the_mean_size": 10.3, "mean_absolute_difference_in_changes_between_members_as_percent_of_their_mean_size": 25.1}, "HSE06 against r²SCAN": {"on_each_member's_sign": {"agree": 3, "disagree": 0}, "on_each_pair's_order": {"agree": 2, "disagree": 0, "too_close_to_tell": 1}, "mean_difference": 0.0773, "mean_absolute_difference_as_percent_of_the_mean_size": 7.7, "mean_absolute_difference_in_changes_between_members_as_percent_of_their_mean_size": 34.3}}}, {"quantity": "the electrons' optical mass, in free electron masses", "methods_and_checks": ["Plane-wave PAW calculations in VASP 6.6.1 (our patched build) of ordered supercells with the undoped lattice, on r²SCAN's structures (with rVV10 in a layered host), with no spin–orbit coupling. Our own script unfolds their bands onto the host's. The masses missed our check against measured plasma energies: for 10 pairs of host and dopant, HSE06's median error was 32%, and the meta-GGAs' 19 to 34%. In HSE06, Mo in In₂O₃ got no mass, and counts as a miss. P in Ge was within 1%, Sn in In₂O₃ about 10% too light, C in GaAs 45% too heavy, and Nb in SrTiO₃ 65% too light. Two labs' masses for Al in ZnO themselves differ by a factor of 1.8. Between two shapes of cell, for 120 donors and acceptors in r²SCAN, the dopant's effect on the Fermi level differed by a median of 0.006 eV (2% of its depth), and for one in ten by over 0.04 eV (9%). Its effect on the mass differed by under 4% of the mass for nine in ten."], "members": [{"member": "1.56% of the P sites (3.1×10²⁰ cm⁻³)", "note": "In r²SCAN, TASK and LAK its effect on the Fermi level is uncertain.", "r²SCAN": 0.26, "TASK": 0.256, "LAK": 0.274}, {"member": "3.12% of the P sites (6.1×10²⁰ cm⁻³)", "note": "In HSE06, r²SCAN, TASK and LAK its effect on the Fermi level is uncertain.", "HSE06": 0.272, "r²SCAN": 0.273, "TASK": 0.273, "LAK": 0.3}, {"member": "3.7% of the P sites (7.3×10²⁰ cm⁻³)", "note": "In HSE06, r²SCAN, TASK and LAK its effect on the Fermi level is uncertain.", "HSE06": 0.277, "r²SCAN": 0.286, "TASK": 0.295, "LAK": 0.307}, {"member": "6.25% of the P sites (1.2×10²¹ cm⁻³)", "HSE06": 0.288, "r²SCAN": 0.299, "TASK": 0.319, "LAK": 0.335}], "agreement": {"margin": 0.02, "all methods": {"on_each_member's_sign": {"agree": 4, "disagree": 0}, "on_each_pair's_order": {"agree": 2, "disagree": 0, "too_close_to_tell": 4}}, "TASK against r²SCAN": {"on_each_member's_sign": {"agree": 4, "disagree": 0}, "on_each_pair's_order": {"agree": 3, "disagree": 0, "too_close_to_tell": 3}, "mean_difference": 0.00625, "mean_absolute_difference_as_percent_of_the_mean_size": 3.0, "mean_absolute_difference_in_changes_between_members_as_percent_of_their_mean_size": 62.3}, "LAK against r²SCAN": {"on_each_member's_sign": {"agree": 4, "disagree": 0}, "on_each_pair's_order": {"agree": 3, "disagree": 0, "too_close_to_tell": 3}, "mean_difference": 0.0245, "mean_absolute_difference_as_percent_of_the_mean_size": 8.8, "mean_absolute_difference_in_changes_between_members_as_percent_of_their_mean_size": 55.4}, "HSE06 against r²SCAN": {"on_each_member's_sign": {"agree": 3, "disagree": 0}, "on_each_pair's_order": {"agree": 0, "disagree": 0, "too_close_to_tell": 3}, "mean_difference": -0.007, "mean_absolute_difference_as_percent_of_the_mean_size": 2.4, "mean_absolute_difference_in_changes_between_members_as_percent_of_their_mean_size": null}}}, {"quantity": "the electrons' optical mass over that of the undoped host's rigid bands with as many, less one, in %"}, {"quantity": "the rise of the vertical absorption edge with electrons, at the undoped lattice, in eV", "methods_and_checks": ["Plane-wave PAW calculations in VASP 6.6.1 (our patched build) of ordered supercells with the undoped lattice, on r²SCAN's structures (with rVV10 in a layered host), with no spin–orbit coupling. Our own script unfolds their bands onto the host's. None of these functionals has the carriers' dynamical screening, which narrows a real doped crystal's gap, and only the hybrid has part of their exchange. The rise of the absorption edge, or of the Fermi level over the valence edge, missed our check: for 10 donors in oxides and GaN, HSE06's was always above the measured one, by a median of 0.24 eV, or 82%, and the meta-GGAs' by 0.23 to 0.29 eV. It had the right order in 39 of the 41 pairs of one lab's samples that differ by over 0.05 eV."], "members": [{"member": "1.56% of the P sites (3.1×10²⁰ cm⁻³)", "note": "In r²SCAN, TASK and LAK its effect on the Fermi level is uncertain.", "r²SCAN": 0.866, "TASK": 0.682, "LAK": 0.773}, {"member": "3.12% of the P sites (6.1×10²⁰ cm⁻³)", "note": "In HSE06, r²SCAN, TASK and LAK its effect on the Fermi level is uncertain.", "HSE06": 1.042, "r²SCAN": 0.983, "TASK": 0.787, "LAK": 0.874}, {"member": "3.7% of the P sites (7.3×10²⁰ cm⁻³)", "note": "In HSE06, r²SCAN, TASK and LAK its effect on the Fermi level is uncertain.", "HSE06": 1.067, "r²SCAN": 1.014, "TASK": 0.802, "LAK": 0.903}, {"member": "6.25% of the P sites (1.2×10²¹ cm⁻³)", "HSE06": 1.091, "r²SCAN": 1.048, "TASK": 0.863, "LAK": 0.893}], "agreement": {"margin": 0.03, "all methods": {"on_each_member's_sign": {"agree": 4, "disagree": 0}, "on_each_pair's_order": {"agree": 3, "disagree": 0, "too_close_to_tell": 3}}, "TASK against r²SCAN": {"on_each_member's_sign": {"agree": 4, "disagree": 0}, "on_each_pair's_order": {"agree": 5, "disagree": 0, "too_close_to_tell": 1}, "mean_difference": -0.194, "mean_absolute_difference_as_percent_of_the_mean_size": 19.9, "mean_absolute_difference_in_changes_between_members_as_percent_of_their_mean_size": 16.5}, "LAK against r²SCAN": {"on_each_member's_sign": {"agree": 4, "disagree": 0}, "on_each_pair's_order": {"agree": 3, "disagree": 0, "too_close_to_tell": 3}, "mean_difference": -0.117, "mean_absolute_difference_as_percent_of_the_mean_size": 12.0, "mean_absolute_difference_in_changes_between_members_as_percent_of_their_mean_size": 32.6}, "HSE06 against r²SCAN": {"on_each_member's_sign": {"agree": 3, "disagree": 0}, "on_each_pair's_order": {"agree": 1, "disagree": 0, "too_close_to_tell": 2}, "mean_difference": 0.0517, "mean_absolute_difference_as_percent_of_the_mean_size": 5.1, "mean_absolute_difference_in_changes_between_members_as_percent_of_their_mean_size": 24.6}}}, {"quantity": "the change in the gap once the lattice is free, in eV", "methods_and_checks": ["Plane-wave PAW calculations in VASP 6.6.1 (our patched build) of ordered supercells with the undoped lattice, on r²SCAN's structures (with rVV10 in a layered host), with no spin–orbit coupling. Our own script unfolds their bands onto the host's. None of these functionals has the carriers' dynamical screening, which narrows a real doped crystal's gap, and only the hybrid has part of their exchange. The gap's narrowing by carriers missed our check: for Si in β-Ga₂O₃ and Zn in GaAs, HSE06 gave only about 12% of that inferred from measurements, and the meta-GGAs about 5%. For 11 isovalent dopants in tetrahedral hosts and In₂O₃, HSE06's change of gap, with the lattice free, always had the measured sign, and a median error of 0.02 eV, or 18% (15 to 34% in the meta-GGAs). It missed our check on the differences between one host's dopants. The array's shape matters. For 147 dopants in two shapes of cell, scaled to one concentration, r²SCAN's change of gap differed by a median of 0.012 eV (28% of it), and for one in ten by over 0.04 eV, or more than its own size. The edges are the host's own, at Γ and at Γ, and each is the mean of any states that the dopant splits, at one k-point of the cell. Its own states, a split-off one or another valley may lie further into the gap. To that is added the undoped host's change of gap, in r²SCAN, under the strain that would free the doped cell."], "members": [{"member": "3.12% of the P sites (6.1×10²⁰ cm⁻³)", "note": "In HSE06, r²SCAN, TASK and LAK its effect on the Fermi level is uncertain.", "HSE06": -0.111, "r²SCAN": -0.083, "TASK": -0.104, "LAK": -0.097}, {"member": "3.7% of the P sites (7.3×10²⁰ cm⁻³)", "note": "In HSE06, r²SCAN, TASK and LAK its effect on the Fermi level is uncertain.", "HSE06": -0.161, "r²SCAN": -0.117, "TASK": -0.15, "LAK": -0.137}, {"member": "6.25% of the P sites (1.2×10²¹ cm⁻³)", "HSE06": -0.164, "r²SCAN": -0.133, "TASK": -0.157, "LAK": -0.151}], "agreement": {"margin": 0.01, "all methods": {"on_each_member's_sign": {"agree": 3, "disagree": 0}, "on_each_pair's_order": {"agree": 2, "disagree": 0, "too_close_to_tell": 1}}, "r²SCAN against HSE06": {"on_each_member's_sign": {"agree": 3, "disagree": 0}, "on_each_pair's_order": {"agree": 2, "disagree": 0, "too_close_to_tell": 1}, "mean_difference": 0.0343, "mean_absolute_difference_as_percent_of_the_mean_size": 23.6, "mean_absolute_difference_in_changes_between_members_as_percent_of_their_mean_size": 30.2}, "TASK against HSE06": {"on_each_member's_sign": {"agree": 3, "disagree": 0}, "on_each_pair's_order": {"agree": 2, "disagree": 0, "too_close_to_tell": 1}, "mean_difference": 0.00833, "mean_absolute_difference_as_percent_of_the_mean_size": 5.7, "mean_absolute_difference_in_changes_between_members_as_percent_of_their_mean_size": 7.5}, "LAK against HSE06": {"on_each_member's_sign": {"agree": 3, "disagree": 0}, "on_each_pair's_order": {"agree": 2, "disagree": 0, "too_close_to_tell": 1}, "mean_difference": 0.017, "mean_absolute_difference_as_percent_of_the_mean_size": 11.7, "mean_absolute_difference_in_changes_between_members_as_percent_of_their_mean_size": 20.8}}}, {"quantity": "the lattice's mean linear strain over the dopants' density, in Å³", "methods_and_checks": ["r²SCAN in VASP 6.6.1 (our patched build): the stress of an ordered supercell, relaxed at the undoped lattice, over the host's stiffness. Against measured lattices, for 17 dopants in Si, Ge, diamond, GaAs, GaSb and two oxides, the median error in the strain over the dopants' density was 0.25 Å³, or 9%, with every sign right, which passed our check. In those oxides, Nb's in SrTiO₃ was 1% too large, and Sn's in In₂O₃ 37% too small. It has no layered host. "], "members": [{"member": "3.12% of the P sites (6.1×10²⁰ cm⁻³)", "note": "In HSE06, r²SCAN, TASK and LAK its effect on the Fermi level is uncertain.", "r²SCAN": 3.13}, {"member": "3.7% of the P sites (7.3×10²⁰ cm⁻³)", "note": "In HSE06, r²SCAN, TASK and LAK its effect on the Fermi level is uncertain.", "r²SCAN": 2.98}, {"member": "6.25% of the P sites (1.2×10²¹ cm⁻³)", "r²SCAN": 2.82}]}]}